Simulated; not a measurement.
{"formula": "Na3MoO4F", "space_group": "Pnma", "property": "band gap", "method": {"name": "HSE06, without phonons or spin–orbit coupling, but for the values that name the coupling", "program": "dft"}, "notes": ["HSE06's band edges were sought on its k-mesh, at points where the ground state's bands lie at or near their edges, and where its own levels pointed to a narrower gap. So a place that symmetry doesn't fix is usually taken from those bands, and is only rough.", "Coordinates of k are in the reciprocal axes of the conventional cell."], "values": {"band_gap_eV": 6.21, "gap_type": "indirect, but nearly direct", "valence_top_at": "near k = (0.5, 0.44, 0)", "conduction_bottom_at": "zone-boundary point k = (0.5, 0, 0)", "least_direct_gap_eV": 6.23, "least_direct_gap_at": "near k = (0.5, 0.1, 0)", "band_gap_with_spin_orbit_eV": 6.21}, "structure": {"cell": {"a": 5.544, "b": 7.48, "c": 12.807}, "sites": [["Na", "4c", 0.2259, 0.25, 0.1074], ["Na", "8d", 0.2251, 0.54, 0.8204], ["Mo", "4c", 0.2087, 0.25, 0.5844], ["O", "4c", 0.3228, 0.25, 0.4558], ["O", "4c", 0.3883, 0.25, 0.9201], ["O", "8d", 0.189, 0.5573, 0.1508], ["F", "4c", 0.0044, 0.25, 0.268]], "relaxed_in": "r²SCAN", "starting_structure": "a calculated one from the Materials Project"}, "ground_state": {"method": "r²SCAN", "program": "dft", "energy_above_hull_meV_per_atom": 15, "band_gap_eV": 4.99, "magnetic_order": "none"}, "notes_on_the_results": {"notes": ["Spin–orbit coupling doesn't change the gap in r²SCAN on this structure, and so is taken not to change HSE06's."], "on_the_method": {"known_error": "In our tests on 35 oxides of early transition metals to which it gave over 4 eV, HSE06's gap was always wider than the measured one, mostly an edge of absorption, by 1.0 eV on average."}}, "run_times": {"this_property": ["HSE06 single point with band energies (36 atoms, 18 k-points, bands at 9 k-points): 48 s on 16 vCPUs (AMD EPYC).", "r²SCAN+SOC single point with band energies (36 atoms, 16 k-points, with a search for the band edges over many further k-points): 28 s on 16 vCPUs (AMD EPYC).", "Together these used 20 vCPU-minutes.", "Of these, the runs added for a study of the band edges with spin–orbit coupling (methods run: r²SCAN+SOC) used 7.5 vCPU-minutes.", "A calculation may also rest on runs that weren't added for it."]}}